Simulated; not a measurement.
{"formula": "Sr6CaMn4O13", "space_group": "P2_1", "property": "refractive index and optical absorption", "method": {"name": "r²SCAN+U by independent particles, moved to HSE06's gap, without excitons, local fields, phonons or spin–orbit coupling", "program": "dft", "known_error": "We have no test on magnets, and in our tests on 54 other crystals with direct gaps over 1.2 eV, it missed the refractive index measured below the gap by 3% on average."}, "notes": ["In a magnet one shift for all transitions is crude, and those within an ion's own shell, which colour many such crystals, are missing.", "The onsets share the error of HSE06's gap. In our tests on 44 magnetic insulators of 3d metals, HSE06 missed the measured gap, mostly an edge of absorption, by 0.7 eV on average, and was usually too wide.", "Coordinates of k are in the reciprocal axes of the conventional cell.", "The remaining notes are on the crystal's structure and ground state.", "In our tests on oxides, the gap in r²SCAN with a U missed measured ones by 0.5 eV on average, and was about as often too wide as too narrow.", "r²SCAN+U can choose the wrong magnetic order, or give one to a crystal that really has none."], "structure": {"cell": {"a": 6.817, "b": 9.744, "c": 9.989, "beta": 93.94}, "sites": [["Sr", "2a", 0.002, 0, 0.2502], ["Sr", "2a", 0.1619, 0.8598, 0.551], ["Sr", "2a", 0.1642, 0.6413, 0.054], ["Sr", "2a", 0.3339, 0.988, 0.9127], ["Sr", "2a", 0.3369, 0.514, 0.4147], ["Sr", "2a", 0.4925, 0.6758, 0.786], ["Ca", "2a", 0.4946, 0.8207, 0.2912], ["Mn", "2a", 0.0738, 0.1683, 0.676], ["Mn", "2a", 0.078, 0.3346, 0.1726], ["Mn", "2a", 0.272, 0.3209, 0.9654], ["Mn", "2a", 0.2725, 0.1759, 0.4722], ["O", "2a", -0.0006, 0.0013, 0.7512], ["O", "2a", 0.0063, 0.1079, 0.4786], ["O", "2a", 0.0077, 0.3928, 0.9759], ["O", "2a", 0.1599, 0.7532, 0.795], ["O", "2a", 0.1694, 0.7483, 0.2952], ["O", "2a", 0.1758, 0.1713, 0.082], ["O", "2a", 0.1779, 0.3291, 0.585], ["O", "2a", 0.3416, 0.4087, 0.1638], ["O", "2a", 0.3408, 0.0967, 0.6698], ["O", "2a", 0.3525, 0.0229, 0.376], ["O", "2a", 0.3501, 0.4653, 0.8611], ["O", "2a", 0.4941, 0.7271, 0.0561], ["O", "2a", 0.4918, 0.769, 0.5452]], "relaxed_in": "r²SCAN+U (U = 1.7 eV on Mn)", "starting_structure": "a calculated one from the Materials Project"}, "values": {"refractive_index_at_long_wavelengths": 2.0, "electronic_permittivity": 4.01, "refractive_index_at_589_nm": 2.06, "refractive_index_at_589_nm_by_polarisation": {"at 36° from c": 2.02, "along b": 2.04, "at 32° from a": 2.13}, "birefringence_at_long_wavelengths": 0.103, "birefringence_at_589_nm": 0.109, "abbe_number": 23, "onset_of_direct_absorption_at_1_per_μm_eV": 3.65, "onset_above_band_gap_eV": 0.01, "onset_of_direct_absorption_at_10_per_μm_eV": 4.47, "direct_absorption_at_589_nm_per_μm": 0, "efficiency_of_an_ideal_solar_cell_0.5_μm_thick_by_direct_absorption_percent": 0.7}, "ground_state": {"method": "r²SCAN+U", "program": "dft", "energy_above_hull_meV_per_atom": 24, "magnetic_order": "antiferromagnetic"}, "notes_on_the_results": {"notes": ["Every transition is moved up by 1.21 eV, which makes the least direct gap 3.63 eV, as in HSE06. That is also its band gap.", "The transition across r²SCAN+U's least direct gap, at the zone-boundary point k = (0.5, 0.5, 0), is weak: its Kane energy 2|p|²/m is 0.03 eV, as a mean over polarisations. The first transition at that point whose mean Kane energy is 1 eV or more lies 2.33 eV higher.", "Some polarisation reaches 1 per μm at 3.63 eV, and at 3.83 eV all of them do, a spread of 0.20 eV. The first polarisation lies along b and the last along a, 90° apart.", "Up to 11 eV, the mean ε₂, smoothed by 0.1 eV, has 5 peaks, of which the lowest in energy and the most prominent are 0.34 at 3.8 eV, 2.9 at 4.8 eV, 4.1 at 6.6 eV and 4.1 at 9.1 eV."]}, "run_times": {"this_property": ["HSE06 single point with band energies (48 atoms, 12 k-points, bands at 7 k-points, spin-polarised): 2.1 min on 32 vCPUs (AMD EPYC).", "r²SCAN+U single point with independent-particle optics (48 atoms, 60 k-points, 30-point k-mesh for the optics, 460 bands, k·p interpolation between the k-points, spin-polarised): 6.3 min on 16 vCPUs (AMD EPYC).", "r²SCAN+U single point with independent-particle optics (48 atoms, 60 k-points, 1 k-point for the optics, 178 empty bands, spin-polarised): 8.7 min on 16 vCPUs (AMD EPYC).", "Together these used 5.1 vCPU-hours."]}}